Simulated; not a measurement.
{"formula": "Ag3CuS2", "space_group": "I4_1/amd", "property": "a calculation that gave no result", "of": {"calculation": "the study of a defect", "settings": {"put": "vacancy", "on": "Ag", "light": true}}, "method": {"name": "the study of a defect, for the crystal as relaxed in r²SCAN", "program": "VASP 6.6.1"}, "notes": ["The remaining notes are on the crystal's structure and ground state.", "A real form can lie above another if it is made at high pressure or temperature. DFT can also misrank two forms, as r²SCAN puts rutile above anatase, and hcp Co above bcc.", "r²SCAN puts Cu's and Ag's filled d levels too high, so such a compound's gap is typically 0.6 to 1.1 eV too narrow, and can close."], "caution": "The crystal's structure or ground state is in some doubt; see the notes after the results.", "structure": {"origin_choice": 2, "cell": {"a": 8.537, "c": 12.064}, "sites": [["Ag", "8c", 0, 0, 0], ["Ag", "16g", 0.3153, 0.5653, 0.875], ["Cu", "8e", 0, 0.25, 0.2245], ["S", "16h", 0, -0.0023, 0.2131]], "relaxed_in": "r²SCAN", "starting_structure": "a measured one from the Crystallography Open Database"}, "ground_state": {"method": "r²SCAN", "program": "our DFT code", "energy_above_hull_meV_per_atom": 31, "magnetic_order": "none"}, "notes_on_the_results": {"notes": ["The perfect supercell's relaxation ran out of time or didn't settle.", "The remaining notes are on the crystal's structure and ground state.", "Another structure of this formula, one from the Materials Project in space group I4_1/a, lies 19 meV per atom below the crystal."]}, "run_times": {"this_calculation": ["Our DFT code, r²SCAN single point (24 atoms, 3×3×3 k-mesh): 15 s on 4 vCPUs (AMD EPYC).", "Our DFT code, HSE06 single point with band energies (24 atoms, 75 k-points, bands at 1 k-point): 3.2 min on 32 vCPUs (AMD EPYC).", "Our DFT code, HSE06 single point (24 atoms, 75 k-points): 4.5 min on 16 vCPUs (AMD EPYC).", "Our DFT code, r²SCAN single point with band energies (24 atoms, 75 k-points, bands at 4 k-points): 15 s on 4 vCPUs (AMD EPYC).", "Our DFT code, r²SCAN DFPT permittivity and Born charges with their ground state (24 atoms, 3×3×3 k-mesh): 11 min on 16 vCPUs (AMD EPYC).", "Our DFT code, r²SCAN DFPT Γ-point phonons with their ground state (24 atoms, 3×3×3 k-mesh): 39 min on 16 vCPUs (AMD EPYC)."]}}